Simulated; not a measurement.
{"formula": "TiCr2", "space_group": "Fd-3m", "property": "lattice thermal conductivity", "of": {"temperature_K": 600}, "method": {"name": "the phonons' Boltzmann equation with three-phonon, four-phonon and isotope scattering but none by electrons, and wave-like tunnelling between branches, on forces from r²SCAN", "program": "The DFT code, phono3py 4.13 and FourPhonon 1.3, with our own scripts for the force constants", "known_error": "In our test on six metals, against the lattice's part in published calculations that have the electrons' scattering, three came within 15% and three were about 2 to 4 times too high, and four carbides and nitrides that we checked for their high values were 4 to 9 times too high."}, "notes": ["The conductivity is a mean over directions, for the perfect lattice as it is at 0 K, whether or not that survives to this temperature.", "The force constants were fitted to the forces in 78 randomly displaced supercells, without the long-range forces of Born charges, which need a gap.", "In r²SCAN the crystal has no gap, or one of under 0.1 eV. Heat that electrons carry, which is most of a good metal's, is left out, and so is their scattering of phonons. In our test, InAs, InSb and black phosphorus, whose calculated gaps are under 0.1 eV, came within 13% of their measured conductivities. Cu, TiC and θ-TaN came within 15% of the lattice's part in published calculations that have that scattering, but W was 4 times as high. Al was about 2 to 3.5 times as high as published even without it. TiN, HfN, TaC and NbC, which were checked for their high values, were 4 to 9 times as high as published lattice parts.", "The strongest bonds set the cubic forces' share, which says little of a loosely held atom.", "The carriers' medians are weighted by the heat that each mode carries, and that of the free path needn't be the product of the other two. These medians follow whichever modes still carry the heat, so more scattering can raise them.", "Branches are counted from the lowest at each wavevector.", "The phonons' mesh has 2,197 wavevectors, and a listed mode's share of the heat is that of all its equivalent wavevectors together. The modes nearest Γ also stand for the longer waves that the mesh misses, so their shares, and those of the lowest frequencies, depend on the mesh.", "Tunnelling between branches is in the conductivity, and is left out of the shares of the heat and of the medians. Tunnelling isn't calculated again for any figure in grains, with one isotope or without four-phonon scattering.", "The grains' walls are taken to scatter every phonon.", "The heat capacity and the diffusivity too are the vibrations' alone.", "The supercells' electrons are smeared by 0.2 eV, which weakens any anomaly that comes from the Fermi surface.", "Wavevectors q are in the reciprocal axes of the conventional cell.", "The remaining notes are on the crystal's structure and ground state.", "r²SCAN puts the magnetic metals Cr, Fe and Co too low in energy beside many of their compounds, so one that has been made can seem unstable, most of all where that element is among its competing phases."], "caution": "Some of these results are doubtful; see the notes after them.", "values": {"conductivity_W_per_m_K": 54, "isotopically_pure_conductivity_W_per_m_K": 62, "conductivity_in_100_nm_grains_W_per_m_K": 35, "lattice_thermal_diffusivity_mm2_per_s": 18, "isochoric_heat_capacity_MJ_per_m3_K": 3.04, "heat_carriers": {"median_free_path_nm": 46, "median_speed_km_per_s": 3.6, "median_lifetime_ps": 12, "percent_of_heat_capacity_that_carries_half_the_heat": 7.6}, "frequency_below_which_heat_is_carried_cm-1": {"50%": 167, "90%": 264}, "percent_of_heat_by_frequency_cm-1": {"0 to 50": 8, "50 to 100": 11, "100 to 150": 23, "150 to 200": 22, "200 to 250": 22, "250 to 300": 11, "over 300": 3}, "percent_of_heat_by_branch": {"1": 18, "2": 19, "3": 25, "4": 7, "5": 7, "6": 4, "7 to 18": 21}, "modes_that_carry_the_most_heat": [{"branch": 3, "at": "q = (1/13, 1/13, 1/13)", "equivalent_wavevectors": 8, "frequency_cm-1": 47, "speed_km_per_s": 7.1, "lifetime_ps": 70, "percent_of_heat": 2.3}, {"branch": 3, "at": "q = (3/13, 1/13, 1/13)", "equivalent_wavevectors": 24, "frequency_cm-1": 87, "speed_km_per_s": 6.8, "lifetime_ps": 23, "percent_of_heat": 1.4}, {"branch": 3, "at": "q = (5/13, 3/13, 1/13)", "equivalent_wavevectors": 48, "frequency_cm-1": 152, "speed_km_per_s": 6.3, "lifetime_ps": 13, "percent_of_heat": 1.3}, {"branch": 3, "at": "q = (2/13, 0, 0)", "equivalent_wavevectors": 6, "frequency_cm-1": 52, "speed_km_per_s": 6.9, "lifetime_ps": 49, "percent_of_heat": 1.1}, {"branch": 3, "at": "q = (2/13, 2/13, 0)", "equivalent_wavevectors": 12, "frequency_cm-1": 75, "speed_km_per_s": 6.9, "lifetime_ps": 29, "percent_of_heat": 1.0}, {"branch": 3, "at": "q = (6/13, 4/13, 2/13)", "equivalent_wavevectors": 48, "frequency_cm-1": 188, "speed_km_per_s": 5.8, "lifetime_ps": 11, "percent_of_heat": 1.0}, {"branch": 3, "at": "q = (3/13, 3/13, 1/13)", "equivalent_wavevectors": 24, "frequency_cm-1": 114, "speed_km_per_s": 6.7, "lifetime_ps": 18, "percent_of_heat": 1.0}, {"branch": 3, "at": "q = (7/13, 3/13, 1/13)", "equivalent_wavevectors": 48, "frequency_cm-1": 190, "speed_km_per_s": 5.7, "lifetime_ps": 11, "percent_of_heat": 1.0}], "heat_capacity_weighted_anharmonic_linewidth_percent_of_frequency": 0.21, "cubic_forces_at_classical_thermal_displacements_percent_of_harmonic": 10, "four_phonon_percent_of_heat_carrying_phonons_scattering": 14, "tunnelling_percent_of_conductivity": 1}, "structure": {"origin_choice": 2, "cell": {"a": 6.823}, "sites": [["Ti", "8a", 0.125, 0.125, 0.125], ["Cr", "16d", 0.5, 0.5, 0.5]], "relaxed_in": "r²SCAN", "starting_structure": "a calculated one from the Materials Project"}, "ground_state": {"method": "r²SCAN", "program": "dft", "energy_above_hull_meV_per_atom": 82, "magnetic_order": "none"}, "notes_on_the_results": {"notes": ["Its phonons live so long that scattering by electrons, which is left out, may well dominate. So the conductivity may be several times too high, and fall too fast with temperature.", "The conductivity would be 21% higher without four-phonon scattering, and 9% lower in the relaxation-time approximation.", "Our own correction for the longest sound waves, which phono3py's mesh samples poorly, gives 3% of the conductivity.", "A separate calculation of its harmonic spectrum, by frozen waves, found no imaginary mode at its own wavevectors."]}, "run_times": {"this_property": ["Drawing of randomly displaced supercells: 1 s on 4 vCPUs (AMD EPYC).", "r²SCAN single point, 76 runs: from 12 s (18 atoms, 75 k-points) to 69 s (30 atoms, 50 k-points) on 16 vCPUs, summing to 29 min.", "r²SCAN single point, 6 runs (18 atoms, 60 k-points): 27 to 55 s each on 4 vCPUs, summing to 3.8 min.", "phono3py and FourPhonon, phonon Boltzmann transport with three-phonon scattering and randomly sampled four-phonon processes, after a fit of force constants to given forces (6 atoms, 2,197 three-phonon q-points): 98 s on 16 vCPUs (AMD EPYC).", "Together these used 8.4 vCPU-hours."]}}